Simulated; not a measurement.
{"formula": "K3InCl6", "space_group": "P2_1/c", "property": "band gap", "method": {"name": "HSE06, without phonons or spin–orbit coupling, but for the values that name the coupling", "program": "dft"}, "caution": "The crystal's structure or ground state is in some doubt; see the notes after the results.", "structure": {"cell": {"a": 12.704, "b": 7.592, "c": 12.062, "beta": 108.43}, "sites": [["K", "4e", 0.0934, 0.0579, 0.3543], ["K", "4e", 0.317, 0.5664, 0.2634], ["K", "4e", 0.3184, 0.0723, 0.1148], ["In", "2a", 0, 0, 0], ["In", "2d", 0.5, 0, 0.5], ["Cl", "4e", 0.0971, 0.2158, 0.5995], ["Cl", "4e", 0.122, 0.5007, 0.3749], ["Cl", "4e", 0.1349, 0.6781, 0.6566], ["Cl", "4e", 0.3469, 0.2111, 0.3923], ["Cl", "4e", 0.3475, 0.7061, 0.006], ["Cl", "4e", 0.4993, 0.6378, 0.8074]], "relaxed_in": "r²SCAN+rVV10", "starting_structure": "a measured one from the Crystallography Open Database"}, "values": {"band_gap_eV": 5.02, "gap_type": "direct", "valence_top_at": "Γ", "conduction_bottom_at": "Γ", "least_direct_gap_eV": 5.02, "band_gap_with_spin_orbit_eV": 5.02}, "ground_state": {"method": "r²SCAN+rVV10", "program": "dft", "energy_above_hull_meV_per_atom": 0, "band_gap_eV": 4.2, "magnetic_order": "none"}, "notes_on_the_results": {"notes": ["Spin–orbit coupling doesn't change the gap in r²SCAN on this structure, and so is taken not to change HSE06's.", "The remaining notes are on the crystal's structure and ground state.", "Learned potentials relaxed some other structures of this formula and put them higher, and DFT didn't calculate them, so one may still be lower."], "on_the_method": {"known_error": "In our tests on ten ionic halides to which it gave 4 to 6 eV, HSE06 was 1.1 to 2.6 eV narrower than the measured band gap."}}, "run_times": {"this_property": ["HSE06 single point with band energies (40 atoms, 9 k-points, bands at 7 k-points): 46 s on 32 vCPUs (AMD EPYC).", "r²SCAN single point, 2 runs (40 atoms): 10 s (12 k-points) and 22 s (36 k-points) on 16 vCPUs (AMD EPYC).", "r²SCAN single point with band energies, 2 runs (40 atoms, 12 k-points): 13 s (bands at 5 k-points) and 44 s (bands at 56 k-points) on 16 vCPUs (AMD EPYC).", "r²SCAN+SOC single point with band energies (40 atoms, 12 k-points, with a search for the band edges over many further k-points): 58 s on 16 vCPUs (AMD EPYC).", "Together these used 64 vCPU-minutes.", "Of these, the runs added for a study of the band edges with spin–orbit coupling (methods run: r²SCAN, r²SCAN+SOC) used 39 vCPU-minutes.", "A calculation may also rest on runs that weren't added for it."]}}